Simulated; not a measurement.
{"formula": "Ti2FeCoIr2Ga2", "space_group": "P-4m2", "property": "altermagnetism and spin splitting", "method": {"name": "r²SCAN", "program": "dft", "known_error": "Its classing of a given order agreed with a second analysis for all 137 antiferromagnets in our tests, so it is as sure as the calculated order and structure."}, "notes": ["In the calculated order, spins are opposed in all of the Co–Co pairs at 4.23 Å and in none at 5.98 Å. The real crystal's pattern can be another.", "The values leave out spin–orbit coupling.", "The remaining notes are on the crystal's structure and ground state.", "r²SCAN puts the magnetic metals Cr, Fe and Co too low in energy beside many of their compounds, so one that has been made can seem unstable, most of all where that element is among its competing phases.", "r²SCAN can give a metal moments that are too large, or that the real one lacks, and can choose the wrong order."], "caution": "Some of these results are doubtful; see the notes after them.", "structure": {"cell": {"a": 4.227, "c": 5.985}, "sites": [["Ti", "2g", 0, 0.5, 0.2488], ["Fe", "1a", 0, 0, 0], ["Co", "1c", 0.5, 0.5, 0.5], ["Ir", "1b", 0.5, 0.5, 0], ["Ir", "1d", 0, 0, 0.5], ["Ga", "2g", 0, 0.5, 0.7488]], "relaxed_in": "r²SCAN", "starting_structure": "a calculated one from the Open Quantum Materials Database"}, "values": {"is_altermagnet": false, "largest_spin_moment_within_a_sphere_μB": 1.44, "best_other_order_less_best_altermagnet_meV_per_magnetic_atom": null}, "ground_state": {"method": "r²SCAN", "program": "dft", "energy_above_hull_meV_per_atom": 41, "magnetic_order": "antiferromagnetic"}, "notes_on_the_results": {"notes": ["It isn't an altermagnet, since a translation takes one spin's atoms to the other's, which makes the two spins' bands the same at every k-point. Of the orders that were searched, the best altermagnet lies within 4 meV per Co of it, which is too close to rank. That compares the best order of each sort on the structure and k-points of the search's rougher runs, and so leaves out what each gains by relaxing. The two oppose about the same shares of the near pairs of spins, so a list of orders by those shares may show them as one."]}}